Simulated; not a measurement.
{"formula": "CuHAsO4·H2O", "space_group": "P-1", "property": "band gap", "method": {"name": "HSE06, without phonons or spin–orbit coupling", "program": "dft", "known_error": "In our tests on nine magnetic oxides of copper, HSE06's gap was always wider than the measured one, by 1.4 eV on average."}, "notes": ["Whether the gap is direct is judged in the zone of the magnetic cell, which is twice as large as the crystal's primitive cell and folds its bands.", "Excitations within a partly filled d shell can absorb light far below this gap.", "The remaining notes are on the crystal's structure and ground state.", "r²SCAN+rVV10 can choose the wrong magnetic order, or give one to a crystal that really has none."], "structure": {"cell": {"a": 6.401, "b": 8.042, "c": 15.52, "alpha": 86.45, "beta": 83.43, "gamma": 84.44}, "sites": [["Cu", "2i", 0.1116, 0.146, 0.0487], ["Cu", "2i", 0.1474, 0.0868, 0.4323], ["Cu", "2i", 0.3617, 0.3636, 0.5429], ["Cu", "2i", 0.3871, 0.4087, 0.9389], ["H", "2i", 0.0559, 0.1644, 0.2797], ["H", "2i", 0.0949, 0.9024, 0.1672], ["H", "2i", 0.1118, 0.6308, 0.2405], ["H", "2i", 0.1477, 0.3168, 0.3192], ["H", "2i", 0.1589, 0.5046, 0.6867], ["H", "2i", 0.2104, 0.6589, 0.8528], ["H", "2i", 0.2746, 1.0143, 0.1781], ["H", "2i", 0.3457, 0.9226, 0.7494], ["H", "2i", 0.3661, 0.8254, 0.3556], ["H", "2i", 0.3346, 0.6213, 0.6935], ["H", "2i", 0.3925, 0.3827, 0.775], ["H", "2i", 0.4312, 0.1984, 0.8221], ["As", "2i", 0.0852, 0.5579, 0.1031], ["As", "2i", 0.1404, 0.6363, 0.4105], ["As", "2i", 0.3511, 0.9732, 0.6043], ["As", "2i", 0.3944, 0.8552, 0.9059], ["O", "2i", 0.0218, 0.3739, 0.1471], ["O", "2i", 0.0797, 0.3236, 0.5213], ["O", "2i", 0.0993, 0.3439, 0.958], ["O", "2i", 0.0813, 0.6944, 0.1848], ["O", "2i", 0.1079, 0.5171, 0.3297], ["O", "2i", 0.1275, 0.0199, 0.1634], ["O", "2i", 0.158, 0.1928, 0.3171], ["O", "2i", 0.1513, 0.9541, 0.5436], ["O", "2i", 0.1662, 0.9124, 0.9657], ["O", "2i", 0.2082, 0.8255, 0.3597], ["O", "2i", 0.2709, 0.875, 0.7023], ["O", "2i", 0.3123, 0.5052, 0.6863], ["O", "2i", 0.3237, 0.5513, 0.0425], ["O", "2i", 0.3466, 0.5707, 0.4683], ["O", "2i", 0.3659, 0.6692, 0.8587], ["O", "2i", 0.3912, 0.1705, 0.6261], ["O", "2i", 0.4091, 0.1788, 0.0305], ["O", "2i", 0.4325, 0.1386, 0.4406], ["O", "2i", 0.4523, 0.3185, 0.8244], ["O", "2i", 0.4541, 0.9897, 0.8211]], "relaxed_in": "r²SCAN+rVV10", "starting_structure": "a measured one from the Crystallography Open Database"}, "values": {"band_gap_eV": 3.88, "gap_type": "direct", "least_direct_gap_eV": 3.88, "sizes_of_the_largest_moments_within_atomic_spheres_μB": {"Cu": 0.79}}, "ground_state": {"method": "r²SCAN+rVV10", "program": "dft", "energy_above_hull_meV_per_atom": 0, "band_gap_eV": 1.09, "magnetic_order": "antiferromagnetic"}, "run_times": {"this_property": ["HSE06 single point with band energies (160 atoms, 4 k-points, bands at 2 k-points, spin-polarised): 3.3 min on 32 vCPUs (AMD EPYC)."]}}